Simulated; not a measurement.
{"formula": "Pt2SnO6", "space_group": "C2/m", "property": "phonon spectrum", "method": {"name": "harmonic phonons by finite displacements in r²SCAN+rVV10", "program": "The DFT code for the forces and phonopy 4.13 for the interpolation, with our own scripts for the force constants and sums", "known_error": "In our tests of r²SCAN on insulators without moments, the highest optical frequency at Γ, without any longitudinal shift, was typically 1.3% from the measured one (91 crystals) and the entropy at 298 K 1.2% (62), with nine in ten within about 6 and 4%, but one soft polar mode was 30% too low."}, "notes": ["The force constants are from frozen waves at 14 distinct wavevectors, on a superlattice that is at least 12 Å across.", "The LO–TO splitting is from Born charges and ε∞ found by perturbation theory with r²SCAN.", "The optical frequencies at Γ are without the shift of the longitudinal modes.", "The sums over the modes are given whether or not the crystal survives to each temperature, and leave out anharmonicity and thermal expansion.", "An instability between the calculated wavevectors could be missed, as could a weak one to a uniform strain.", "The Debye temperature is that of a Debye spectrum with the same mean frequency, and can lie far from the usual one, which rests on the sound waves.", "Wavevectors q are in the reciprocal axes of the conventional cell.", "The values leave out spin–orbit coupling.", "The remaining notes are on the crystal's structure and ground state.", "In our tests on compounds of Rh, Ir, Pd, Pt or Au with oxygen or a halogen, the gap in r²SCAN+rVV10 was typically 30 to 50% narrower than HSE06's, which may itself be too wide."], "caution": "Some of these results are doubtful; see the notes after them.", "values": {"has_imaginary_modes": false, "highest_frequency_cm-1": 644, "optical_frequencies_at_gamma_cm-1": [76, 111, 151, 155, 224, 242, 421, 460, 478, 494, 496, 515, 521, 527, 535, 542, 561, 561, 562, 564, 574, 580, 590, 606], "highest_longitudinal_frequency_at_gamma_cm-1": 644, "frequencies_at_zone_boundary_cm-1": {"q = (1, 0, 1/2)": [38, 42, 64, 94, 111, 147, 151, 225, 246, 418, 461, 463, 489, 504, 506, 528, 534, 535, 536, 559, 559, 560, 571, 578, 603, 606, 616], "q = (1, 0, 0)": [46, 50, 79, 88, 118, 128, 139, 184, 284, 414, 440, 447, 497, 513, 518, 535, 553, 554, 558, 561, 562, 567, 573, 581, 584, 599, 614], "q = (0, 0, 1/2)": [48, 53, 77, 88, 120, 134, 143, 182, 282, 432, 458, 475, 496, 503, 506, 534, 541, 544, 549, 558, 560, 562, 566, 584, 586, 602, 618], "q = (1/2, 1/2, 0)": [72, 137, 143, 184, 198, 209, 268, 276, 288, 402, 430, 433, 488, 490, 507, 509, 510, 534, 537, 569, 570, 584, 588, 590, 596, 607, 610], "q = (1/2, 1/2, 1/2)": [72, 138, 144, 184, 198, 211, 269, 274, 288, 424, 427, 450, 489, 498, 503, 511, 512, 545, 546, 562, 568, 577, 580, 580, 589, 602, 608]}, "dispersion_cm-1": {"(ζ, 0, 0)": {"ζ = 0": [0, 0, 0, 80, 111, 151, 155, 224, 250, 422, 460, 478, 496, 501, 515, 527, 535, 542, 556, 561, 562, 564, 573, 574, 590, 602, 626], "ζ = 1/2": [25, 42, 65, 68, 121, 121, 175, 186, 273, 414, 453, 460, 497, 509, 517, 535, 541, 547, 558, 560, 563, 564, 573, 577, 588, 601, 621], "ζ = 1": [46, 50, 79, 88, 118, 128, 139, 184, 284, 414, 440, 447, 497, 513, 518, 535, 553, 554, 558, 561, 562, 567, 573, 581, 584, 599, 614]}, "(0, ζ, 0)": {"ζ = 0": [0, 0, 0, 76, 111, 155, 155, 224, 242, 421, 460, 478, 494, 501, 515, 521, 527, 542, 561, 561, 562, 563, 574, 579, 590, 606, 644], "ζ = 1/2": [72, 137, 143, 185, 196, 211, 267, 278, 287, 409, 416, 439, 486, 494, 506, 509, 510, 534, 539, 560, 579, 580, 588, 593, 596, 608, 608], "ζ = 1": [46, 50, 79, 88, 118, 128, 139, 184, 284, 414, 440, 447, 497, 513, 518, 535, 553, 554, 558, 561, 562, 567, 573, 581, 584, 599, 614]}, "(0, 0, ζ)": {"ζ = 0": [0, 0, 0, 78, 111, 151, 155, 224, 247, 429, 460, 478, 496, 506, 515, 527, 535, 542, 557, 561, 562, 564, 571, 574, 590, 591, 620], "ζ = 1/4*": [25, 35, 65, 70, 124, 126, 172, 188, 270, 430, 459, 477, 494, 503, 513, 531, 535, 542, 556, 559, 560, 564, 566, 582, 587, 598, 620], "ζ = 1/2": [48, 53, 77, 88, 120, 134, 143, 182, 282, 432, 458, 475, 496, 503, 506, 534, 541, 544, 549, 558, 560, 562, 566, 584, 586, 602, 618]}}, "density_of_states": {"bin_width_cm-1": 40, "percent_of_modes": [1, 6, 4, 7, 5, 4, 6, 1, 0, 0, 7, 5, 13, 15, 20, 7, 0]}, "mean_frequency_cm-1": 410, "mean_frequency_by_element_cm-1": {"Pt": 204, "Sn": 196, "O": 514}, "debye_temperature_of_the_mean_frequency_K": 787, "widest_gap_cm-1": 114, "branch_groups": [{"branches": 9, "range_cm-1": [0, 288], "kinetic_energy_percent": {"Pt": 59, "Sn": 30, "O": 11}}, {"branches": 18, "range_cm-1": [402, 644], "kinetic_energy_percent": {"O": 94}}], "zero_point_energy_meV_per_atom": 76.3, "vibrational_free_energy_meV_per_atom": {"50 K": 76, "100 K": 75, "200 K": 67, "298 K": 53, "600 K": -24, "1000 K": -179}, "vibrational_entropy_J_per_K_mol_atoms": {"50 K": 1.5, "100 K": 4.3, "200 K": 10.6, "298 K": 16.7, "600 K": 31.1, "1000 K": 43.1}, "isochoric_heat_capacity_J_per_K_mol_atoms": {"50 K": 2.6, "100 K": 5.9, "200 K": 12.9, "298 K": 17.7, "600 K": 22.7, "1000 K": 24.1}, "isochoric_specific_heat_at_298_K_J_per_g_K": 0.263, "mean_on_site_force_constant_N_per_m": {"Pt": 692, "Sn": 388, "O": 260}, "rms_displacement_along_one_axis_at_298_K_Å": null, "rms_displacement_along_one_axis_at_0_K_Å": null, "rms_displacement_by_axis_at_298_K_Å": null}, "structure": {"cell": {"a": 12.331, "b": 3.149, "c": 5.572, "beta": 92}, "sites": [["Pt", "4i", 0.3331, 0, 0.6625], ["Sn", "2a", 0, 0, 0], ["O", "4i", 0.1658, 0, 0.1089], ["O", "4i", 0.1727, 0, 0.57], ["O", "4i", 0.4928, 0, 0.7556]], "relaxed_in": "r²SCAN+rVV10", "starting_structure": "a calculated one from the Alexandria database"}, "ground_state": {"method": "r²SCAN+rVV10", "program": "dft", "energy_above_hull_meV_per_atom": 116, "magnetic_order": "none"}, "notes_on_the_results": {"notes": ["No mode is imaginary at the wavevectors that were calculated. Between them the interpolation dips to 8i cm⁻¹ in a few modes, which is probably its own error. Calculated directly at q = (1/3, 0, −1/6), where it gave 8i, the lowest mode is 19 cm⁻¹.", "The zone's boundary is listed only where a wave doubles the cell. The softest mode there has 65% of its kinetic energy on Pt, 20% on Sn and 15% on O.", "The displacements are unsettled and may be far off, and the sums at 50 to 200 K are less sure than the rest, since they rest on the longest waves, which the interpolation makes too soft.", "The dispersion's lines are in the reciprocal axes of the conventional cell, and run from Γ up to the wave that doubles the primitive cell. A point with * is interpolated, which is least sure for the lowest branches, and can make a real mode imaginary. At ζ = 0 the longitudinal modes have their shift for that direction. Here the interpolation may well make the lowest modes too soft."]}, "run_times": {"this_property": ["r²SCAN+rVV10 single point, 2 runs (9 atoms): 12 s (240 k-points) and 15 s (288 k-points) on 4 vCPUs (AMD EPYC).", "r²SCAN+rVV10 single point, 178 runs: from 7 s (9 atoms, 288 k-points) to 48 s (36 atoms, 72 k-points) on 16 vCPUs (AMD EPYC), summing to 78 min.", "r²SCAN DFPT permittivity and Born charges with their ground state (9 atoms, 162 k-points, further k-points of its own for the field's response): 10 s on 16 vCPUs (AMD EPYC).", "phonopy, phonon spectrum and thermal properties from given force constants (9 atoms): 4 s on 4 vCPUs (AMD EPYC).", "phonopy, phonon density of states from given force constants (9 atoms): 3 s on 4 vCPUs (AMD EPYC).", "phonopy, phonon dispersion from given force constants (9 atoms): 1 s on 4 vCPUs (AMD EPYC).", "Together these used 21 vCPU-hours."]}}